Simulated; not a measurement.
{"formula": "VNi2Pd", "space_group": "I4/mmm", "property": "magnetic ground state among collinear orders", "method": {"name": "r²SCAN", "program": "dft", "known_error": "On metals of V to Ni other than oxides and halides in our tests, it told rightly whether a magnet has a net moment or is an antiferromagnet in 82 of 96, made strong magnets' net moments 14% too large on average, and gave moments to 13 of 22 that have no magnetic order. Its competing phases and elements may have used any of our builds. Put on one zero, their energies agreed within 0.13 meV per atom in nine of ten, but about one magnetic run in fifty ended in another state."}, "notes": ["The moments are spins alone, and a site's is that within a sphere whose radius is about 0.4 of its atom's shortest bond.", "Plain r²SCAN's moments in the antiferromagnetic metals that we tested were about right where the measured ones are large, but 1 to 2 μB too high where those are about 2 μB or less. Plain r²SCAN also gives moments, small or large, to many metals that have no magnetic order."], "caution": "Some of these results are doubtful; see the notes after them.", "structure": {"cell": {"a": 3.641, "c": 7.302}, "sites": [["V", "2a", 0, 0, 0], ["Ni", "4d", 0, 0.5, 0.25], ["Pd", "2b", 0, 0, 0.5]], "relaxed_in": "r²SCAN", "starting_structure": "a calculated one from the Alexandria database"}, "values": {"magnetic_order": "antiferromagnetic", "kind_of_order_is_decided_in_this_method": true, "net_moment_μB_per_formula_unit": 0.0, "site_moments_μB": {"V": [0.8, -0.8], "Pd": [0.03, -0.03]}, "list_of_orders": [{"order": "the ground state's order (spins opposed in all of the V–V pairs at 3.64 Å, half at 4.46 Å and none at 7.30 Å)", "energy_meV_per_magnetic_atom": -12.7}, {"order": "spins opposed in all of the V–V pairs at 3.64 Å, half at 4.46 Å and all at 7.30 Å", "energy_meV_per_magnetic_atom": -11.7}, {"order": "spins opposed in half of the V–V pairs at 3.64 Å, 3/4 at 4.46 Å and none at 7.30 Å (0.6 μB on V)", "energy_meV_per_magnetic_atom": -2.4}, {"order": "spins opposed in none of the V–V pairs at 3.64 Å, all at 4.46 Å and none at 7.30 Å (0.5 μB on V)", "energy_meV_per_magnetic_atom": -2.3}, {"order": "parallel spins (0.5 μB on V)", "energy_meV_per_magnetic_atom": 0}]}, "ground_state": {"method": "r²SCAN", "program": "dft", "energy_above_hull_meV_per_atom": 69}, "notes_on_the_results": {"notes": ["By their coarse meshes of k-points, the list's energies can be several meV off.", "Spins are opposed in all of the V–V pairs at 3.64 Å and in half at 4.47 Å. The spins form alternating (110) layers, 2.6 Å apart.", "This is the lowest state found from eight collinear starts. The list's distances and energies, per V, are from rougher runs with fewer k-points, on the structure relaxed from parallel spins. With the two compared states relaxed and with the full k-points, this state lies 14.1 meV per V below parallel spins. The list leaves out further states, from −0.1 up."]}}